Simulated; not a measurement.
{"formula": "Na3Mn2ScSe6", "space_group": "C2/m", "property": "relaxed structure and formation energy", "method": {"name": "r²SCAN", "program": "dft", "known_error": "On magnetic metals in our tests, it missed measured formation enthalpies by 0.08 eV per atom and volumes by 2% on average. Its competing phases and elements may have used any of our builds. Put on one zero, their energies agreed within 0.13 meV per atom in nine of ten, but about one magnetic run in fifty ended in another state."}, "notes": ["A learned potential took the relaxation's first steps, and DFT finished it. No distortion of lower symmetry was looked for, except any that an order of spins or orbitals brings, so the crystal may be unstable against one.", "The hull is built from a list of measured and predicted phases of these elements, in the same method. Most of those were relaxed by a learned potential and then loosely by DFT, which in a few left the potential's cell as it was.", "In our tests the cohesive energies of 22 transition metals missed by 0.4 eV per atom on average, and a compound carries its elements' errors in proportion.", "The states at the Fermi level are averaged over about 0.1 eV.", "A label such as Na1 counts that element's sites, in the structure's order.", "Our list of phases has no other structure of this formula, so none was compared.", "Without a U, r²SCAN can turn an insulating sulfide or selenide with moments into a metal, as r²SCAN did GaV₄S₈ in our tests, though most such metals had no gap in HSE06 either.", "r²SCAN can give a metal moments that are too large, or that the real one lacks, and can choose the wrong order."], "structure": {"cell": {"a": 6.643, "b": 11.501, "c": 7.247, "beta": 107.84}, "sites": [["Na", "2a", 0, 0, 0], ["Na", "4g", 0, 0.3346, 0], ["Mn", "4h", 0, 0.1667, 0.5], ["Sc", "2d", 0, 0.5, 0.5], ["Se", "4i", 0.2283, 0, 0.7122], ["Se", "8j", 0.242, 0.3288, 0.7121]], "relaxed_in": "r²SCAN", "before_relaxation": {"source": "a calculated one from the Alexandria database", "space_group": "C2/m", "cell": {"a": 6.65, "b": 11.516, "c": 7.322, "beta": 107.66}, "sites": [["Na", "2a", 0, 0, 0], ["Na", "4g", 0, 0.3353, 0], ["Mn", "4h", 0, 0.1668, 0.5], ["Sc", "2d", 0, 0.5, 0.5], ["Se", "4i", 0.2249, 0, 0.709], ["Se", "8j", 0.2421, 0.3276, 0.7091]]}}, "values": {"formation_energy_eV_per_atom": -1.266, "energy_above_hull_meV_per_atom": 20, "cohesive_energy_eV_per_atom": 3.67, "band_gap_eV": 0.0, "states_at_fermi_level_per_eV_per_atom": 0.38, "unenhanced_sommerfeld_coefficient_mJ_per_K2_per_mol_of_atoms": 0.89, "density_g_per_cm3": 4.4, "volume_Å3_per_atom": 21.96, "magnetic_order": "ferromagnetic", "kind_of_order_is_decided_in_this_method": true, "net_moment_μB_per_formula_unit": 8.0, "dimensions_of_bonding": 3, "is_polar": false, "nearest_neighbours_Å": {"Mn–Se": 2.63, "Sc–Se": 2.7, "Na–Se": 2.93}, "neighbours": {"Na1": "6 Se (2 at 2.93 and 4 at 3.00 Å) [NaSe₆ octahedron, angles 79 to 101°]", "Na2": "6 Se (2 at 2.94, 2 at 2.99 and 2 at 3.00 Å) [NaSe₆ octahedron, angles 79 to 101°]", "Mn": "6 Se at 2.63 Å [MnSe₆ octahedron]", "Sc": "6 Se (4 at 2.70 and 2 at 2.71 Å) [ScSe₆ octahedron, angles 87 to 93°]", "Se1": "2 Mn at 2.63 Å, 1 Sc at 2.71 Å and 3 Na (1 at 2.93 and 2 at 2.99 Å)", "Se2": "2 Mn at 2.63 Å, 1 Sc at 2.70 Å and 3 Na (1 at 2.94 and 2 at 3.00 Å)"}, "shortest_distances_of_other_pairs_Å": {"Na–Na": 3.81, "Mn–Mn": 3.83, "Mn–Sc": 3.83}, "lowest_mixture_of_other_formulas": [{"formula": "NaMnSe2", "space_group": "R-3m", "share_of_atoms": 0.667, "formation_energy_eV_per_atom": -1.007, "structure_is_by_analogy": true}, {"formula": "NaScSe2", "space_group": "R-3m", "share_of_atoms": 0.333, "formation_energy_eV_per_atom": -1.843, "structure_is_by_analogy": true}], "energy_above_that_mixture_meV_per_atom": 20}, "notes_on_the_results": {"notes": ["Through its 6 Se, each Na shares edges with 6 Na, 4 Mn and 2 Sc, and corners with 4 Mn and 2 Sc. Through its 6 Se, Mn shares edges with 6 Na, 3 Mn and 3 Sc, and corners with 6 Na. Through its 6 Se, Sc shares edges with 6 Na and 6 Mn, and corners with 6 Na.", "The formation energy is relative to bcc Na, antiferromagnetic δ-Mn (lower in r²SCAN than its usual form), hcp Sc (ferromagnetic in r²SCAN, unlike the real metal; the moments lower that metal by about 40 meV per Sc atom) and trigonal Se."]}, "run_times": {"relaxation_and_ground_state": ["The learned potential PET-OMat, first guess at the structure, which DFT may not use (12 atoms): 8 s on 4 vCPUs (Intel Xeon).", "r²SCAN single point (12 atoms, 32 k-points, spin-polarised): 54 s on 4 vCPUs (Intel Xeon).", "r²SCAN single point, 19 runs (spin-polarised): from 8 s (12 atoms, 180 k-points, light settings) to 5.7 min (48 atoms, 128 k-points) on 16 vCPUs, summing to 19 min.", "r²SCAN relaxation, 2 runs (spin-polarised): 44 s (12 atoms, 180 k-points, 6 steps) and 1.8 min (24 atoms, 256 k-points, 4 steps) on 16 vCPUs (Intel Xeon).", "r²SCAN single point with band energies, 2 runs (12 atoms, 8×8×8 k-mesh, spin-polarised): 50 s (bands at 17 k-points) and 64 s (bands at 241 k-points) on 16 vCPUs (Intel Xeon).", "Together these used 6.2 vCPU-hours."]}}